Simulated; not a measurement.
{"formula": "La2Pt6Al", "space_group": "P-3m1", "property": "plasma frequency and Fermi velocity", "method": {"name": "r²SCAN", "program": "The DFT code and BoltzTraP2 26.3.1", "known_error": "In our tests on 28 metals, its plasma frequencies missed the measured ones by 13% in the median and were mostly too high, most of all in the magnets Fe and FeSn, at 1.7 and 2.6 times the measured."}, "notes": ["BoltzTraP2 interpolated the bands from 165 irreducible k-points. The sums over the Fermi surface are at 300 K, without spin–orbit coupling. The plasma frequency is Drude's, unscreened. All electrons are taken to have one mean free path λ, which isn't calculated. Correlations that make electrons heavier are left out."], "values": {"plasma_frequency_eV": 3.73, "rms_fermi_velocity_1e5_m_per_s": 6.21, "resistivity_times_mean_free_path_1e-16_ohm_m2": 22.9, "lowest_plasma_frequency_eV": 3.54, "highest_plasma_frequency_eV": 4.08, "resistivity_times_mean_free_path_along_best_axis_1e-16_ohm_m2": 19.1, "resistivity_times_mean_free_path_along_worst_axis_1e-16_ohm_m2": 25.4}, "structure": {"cell": {"a": 5.727, "c": 6.023}, "sites": [["La", "2d", "1/3", "2/3", 0.166], ["Pt", "6i", 0.1709, 0.8291, 0.6916], ["Al", "1a", 0, 0, 0]], "relaxed_in": "r²SCAN", "starting_structure": "a calculated one from the Alexandria database"}, "ground_state": {"method": "r²SCAN", "program": "dft", "energy_above_hull_meV_per_atom": 15, "magnetic_order": "none"}, "notes_on_the_results": {"notes": ["The plasma frequency is 3.54 eV in the ab plane and 4.08 along c, with a root mean square of 3.73. On their own k-mesh, these sums have 0.26 states per eV and atom at the Fermi level.", "The resistivity times λ is 25.4 × 10⁻¹⁶ Ω m² in the ab plane and 19.1 along c, with a harmonic mean of 22.9."]}, "run_times": {"this_property": ["r²SCAN single point with band energies (9 atoms, 336 k-points, bands at 62 k-points): 17 s on 4 vCPUs (AMD EPYC).", "r²SCAN single point with band energies, 2 runs (9 atoms, 336 k-points): 11 s (bands at 165 k-points) and 18 s (bands at 320 k-points) on 16 vCPUs (AMD EPYC).", "BoltzTraP2, band interpolation and Boltzmann transport, 2 runs (9 atoms, 7 bands): 5 s (165 irreducible k-points) and 6 s (62 irreducible k-points) on 4 vCPUs (AMD EPYC).", "Together these used 9.6 vCPU-minutes."]}}